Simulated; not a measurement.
{"formula": "Sc2MnSi3", "space_group": "P6_3/mmc", "property": "Bader charges", "method": {"name": "r²SCAN, with Bader's analysis of the density", "program": "our DFT code", "known_error": "In our tests on over 100 crystals, our DFT code's and VASP's mean charges of an element differed by 0.01 e in the median, and by about 0.3 e at most, in perchlorates, where our DFT code's match a calculation with all the electrons."}, "notes": ["A Bader charge is not an oxidation state: in a salt it's usually smaller, and in an alloy it also counts how the atoms share the space.", "Our own script averages the atoms' charges, and gives any maximum of the density on a bond between two like atoms of a non-metal or metalloid to those atoms.", "Electrons between the atoms, as in an electride, count as an atom's unless the density has a maximum there.", "The remaining notes are on the crystal's structure and ground state.", "r²SCAN can give a metal moments that are too large, or that the real one lacks, and can choose the wrong order."], "values": {"mean_charges_e": {"Sc": 1.4, "Mn": -0.12, "Si": -0.89}, "mean_basin_volumes_Å3": {"Sc": 11.2, "Mn": 13.7, "Si": 18.2}}, "structure": {"cell": {"a": 5.139, "c": 7.914}, "sites": [["Sc", "4f", "1/3", "2/3", 0.0576], ["Mn", "2a", 0, 0, 0], ["Si", "6h", 0.8324, 0.6648, 0.25]], "relaxed_in": "r²SCAN", "starting_structure": "a calculated one from the Open Quantum Materials Database"}, "ground_state": {"method": "r²SCAN", "program": "our DFT code", "energy_above_hull_meV_per_atom": 98, "magnetic_order": "ferrimagnetic"}, "run_times": {"this_property": ["Our DFT code, r²SCAN single point with Bader charges (12 atoms, 700 k-points, spin-polarised): 31 s on 16 vCPUs (AMD EPYC)."]}}